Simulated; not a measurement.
{"formula": "Ce2AuP2O", "space_group": "P-1", "property": "Bader charges", "method": {"name": "r²SCAN, with Bader's analysis of the density", "program": "our DFT code", "known_error": "In our tests on over 100 crystals, our DFT code's and VASP's mean charges of an element differed by 0.01 e in the median, and by about 0.3 e at most, in perchlorates, where our DFT code's match a calculation with all the electrons."}, "notes": ["Sites are numbered by element in the order of the structure's list, and are given only where an element's atoms differ by 0.05 e or more.", "A Bader charge is not an oxidation state: in a salt it's usually smaller, and in an alloy it also counts how the atoms share the space.", "Our own script averages the atoms' charges, and gives any maximum of the density on a bond between two like atoms of a non-metal or metalloid to those atoms.", "The values leave out spin–orbit coupling.", "The remaining notes are on the crystal's structure and ground state.", "r²SCAN leaves the 4f electron of trivalent Ce at the Fermi level, which can make an insulator a metal. A partly filled 4f shell has several states in r²SCAN, and a calculation can end in one that is up to 0.1 eV per atom above the lowest.", "Beside the open 4f shell of trivalent Ce, Eu or Yb, the gap in r²SCAN usually opens at the 4f levels, and was 4 to 8 times too narrow in our tests on five oxides.", "r²SCAN can choose the wrong magnetic order, or give one to a crystal that really has none."], "caution": "The crystal's structure or ground state is in some doubt; see the notes after the results.", "structure": {"cell": {"a": 4.242, "b": 7.897, "c": 7.942, "alpha": 77.72, "beta": 75.15, "gamma": 75.28}, "sites": [["Ce", "2i", 0.1356, 0.1863, 0.0464], ["Ce", "2i", 0.1827, 0.7654, 0.3848], ["Au", "2i", 0.404, 0.3724, 0.2949], ["P", "2i", 0.1519, 0.4745, 0.7332], ["P", "2i", 0.4265, 0.954, 0.6429], ["O", "2i", 0.274, 0.8718, 0.0764]], "relaxed_in": "r²SCAN", "starting_structure": "a measured one from the Crystallography Open Database"}, "values": {"mean_charges_e": {"Ce": 1.83, "Au": -0.52, "P": -0.91, "O": -1.33}, "charges_of_unlike_sites_e": {"Ce1": 1.93, "Ce2": 1.74, "P1": -0.95, "P2": -0.87}, "mean_basin_volumes_Å3": {"Ce": 19.4, "Au": 24.1, "P": 23.3, "O": 13.4}}, "ground_state": {"method": "r²SCAN", "program": "our DFT code", "energy_above_hull_meV_per_atom": 0, "magnetic_order": "ferromagnetic", "kind_of_order_is_decided_in_this_method": false}, "notes_on_the_results": {"notes": ["The remaining notes are on the crystal's structure and ground state.", "The crystal's relaxation began in space group C2/m with 12 atoms in the primitive cell, and didn't keep that symmetry.", "The magnetic order is undecided, since an order that lay near or below parallel spins in rougher runs has no final run on this structure."]}, "run_times": {"this_property": ["Our DFT code, r²SCAN single point with Bader charges, with its SCF unconverged (24 atoms, 240 k-points, spin-polarised): 18 min on 16 vCPUs (AMD EPYC).", "Our DFT code, r²SCAN single point with Bader charges (24 atoms, 240 k-points, spin-polarised): 2.3 h on 32 vCPUs (Intel Xeon).", "Together these used 79 vCPU-hours."]}}